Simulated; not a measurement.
{"formula": "Sn2TaNbS4", "space_group": "P-6m2", "property": "plasma frequency and Fermi velocity", "method": {"name": "r²SCAN", "program": "The DFT code and BoltzTraP2 26.3.1", "known_error": "In our tests on 28 metals, its plasma frequencies missed the measured ones by 13% in the median and were mostly too high, most of all in the magnets Fe and FeSn, at 1.7 and 2.6 times the measured."}, "notes": ["BoltzTraP2 interpolated the bands from 300 irreducible k-points. The sums over the Fermi surface are at 300 K, without spin–orbit coupling. The plasma frequency is Drude's, unscreened. All electrons are taken to have one mean free path λ, which isn't calculated. Correlations that make electrons heavier are left out."], "values": {"plasma_frequency_eV": 4.18, "rms_fermi_velocity_1e5_m_per_s": 7.75, "resistivity_times_mean_free_path_1e-16_ohm_m2": 25.7, "lowest_plasma_frequency_eV": 1.42, "highest_plasma_frequency_eV": 5.02, "resistivity_times_mean_free_path_along_best_axis_1e-16_ohm_m2": 18.5, "resistivity_times_mean_free_path_along_worst_axis_1e-16_ohm_m2": 117}, "structure": {"cell": {"a": 3.337, "c": 17.469}, "sites": [["Sn", "2g", 0, 0, 0.2515], ["Ta", "1c", "1/3", "2/3", 0], ["Nb", "1f", "2/3", "1/3", 0.5], ["S", "2g", 0, 0, 0.0885], ["S", "2g", 0, 0, 0.4111]], "relaxed_in": "r²SCAN", "starting_structure": "a calculated one from the Open Quantum Materials Database"}, "ground_state": {"method": "r²SCAN", "program": "dft", "energy_above_hull_meV_per_atom": 1, "magnetic_order": "none"}, "notes_on_the_results": {"notes": ["The plasma frequency is 5.02 eV in the ab plane and 1.42 along c, with a root mean square of 4.18. On their own k-mesh, these sums have 0.23 states per eV and atom at the Fermi level.", "The resistivity times λ is 18.5 × 10⁻¹⁶ Ω m² in the ab plane and 117 along c, with a harmonic mean of 25.7."]}, "run_times": {"this_property": ["r²SCAN single point with band energies, 2 runs (8 atoms, 432 k-points): 16 s (bands at 48 k-points) and 25 s (bands at 132 k-points) on 4 vCPUs (AMD EPYC).", "r²SCAN single point with band energies, 3 runs (8 atoms, 432 k-points): from 15 s (bands at 300 k-points) to 22 s (bands at 320 k-points) on 16 vCPUs (AMD EPYC), summing to 53 s.", "BoltzTraP2, band interpolation and Boltzmann transport, 3 runs (8 atoms, 6 bands): from 11 s (300 irreducible k-points) to 15 s (132 irreducible k-points) on 4 vCPUs (AMD EPYC), summing to 38 s.", "Together these used 19 vCPU-minutes."]}}